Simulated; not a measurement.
{"step": "Ir(EtCp)(CO)2* + H* → Ir(CO)2* + EtCpH*", "abbreviations": {"EtCpH": "1-ethylcyclopentadiene, C7H10", "EtCp": "ethylcyclopentadienyl, C7H9"}, "face": "Ir(111)", "about": "Part of a network of reactions for the thermal atomic layer deposition of Ir on itself. The slab was cut from the crystal at rev-vdW-DF2's lattice (a = 3.859 Å), and is 11.1 Å thick, with its lowest 67% of atoms held. In rev-vdW-DF2's tests of this slab with Cl, CO and an adatom, a finer k-mesh than the energies' moved an energy of adsorption by up to 0.02 eV (1.0%), a wider cell (where the site was the same) by 0.05 eV (2.3%), and more held layers by 0.06 eV (2.9%), where the percentages are of those energies' mean size.", "method": "Plane-wave PAW DFT in our DFT code. rev-vdW-DF2 made the structures and vibrations, from starts that learned potentials proposed, and r²SCAN+rVV10, optB88-vdW and RPBE are single points on those structures. optB88-vdW is close kin to rev-vdW-DF2, so their agreement shows little, and RPBE has no dispersion, so it binds large fragments too weakly. A star marks what is adsorbed. Each fragment is alone in its cell on a clean face, where a film that grows is crowded and rough. Energies are electronic, with no zero-point energy unless they say so. The slab is Ir150, with its lowest 100 atoms held, in a cell of 1.61 nm² by 32.5 Å, with a dipole correction. Its k-mesh is 2×2 shifted for structures and 3×3 shifted for energies, which are extrapolated from a Gaussian smearing of 0.2 eV. Each energy had a search for lower electronic states. rev-vdW-DF2's also tested for a magnet, and the other methods have spin only where it found one. Wavenumbers are with the slab held still, so by the reduced mass the stretch of a bond to one of its atoms is too low, by up to about half where that atom is much the lighter. Reactants and products are each at their lowest found, and apart, from runs that aren't among those timed here. For a metal complex that any cycle doses, a whole silane, H2, O2, O3 and N2O, that is only among the forms in which it lands from the gas. Atoms count as bonded within 1.22 times the sum of their covalent radii plus 0.1 Å, and hollows of different stacking aren't told apart.", "search": "The learned potential PET-MAD began 64 scans, and refined the lowest, which it also tried at 24 other places. Another learned potential climbed from 32 copies of the lowest tops. DFT tried 1 of the lowest paths, and a lower one may exist. Moves between sites and conformers are taken to be faster than the step. One calculator jumped between all these structures, which is the likely cause of any warning on its trajectory's energy.", "known_errors": ["Against 15 barriers of small molecules on Ru, Rh, Ir and NiAl, derived from measurements (three are those of functionals that match molecular beams, one of them RPBE), the mean absolute error was 0.41 eV (46% of the mean size) in rev-vdW-DF2, 0.50 (55%) in r²SCAN+rVV10, 0.35 (39%) in optB88-vdW and 0.16 (18%) in RPBE. On average rev-vdW-DF2 put the 7 from the gas 0.56 eV (77%) too low, the 5 splittings on the surface 0.29 eV (31%) too low and the 3 recombinations 0.28 eV (22%) too high. In rev-vdW-DF2, 29 differences between them of over 0.2 eV (0.87 on average) were 58% off, and 86% had the right sign. So rev-vdW-DF2 missed our pass mark (0.2 eV and 25%, with differences under 50% off and 85% right in sign). RPBE met it. Trends between faces are barely tested. No measured case had a halogen, a precursor or a large ligand, or was on Mo or a silicide.", "In all 26 whole reactions that were checked against tabulated enthalpies (of metal halides, carbonyls and RuO₄), all four methods put the way from the gaseous precursor to the film too far uphill, by a mean 1.6 to 1.9 eV a molecule (47% to 57% of the mean size). Their spread doesn't show this error, and how it's shared among the steps is unknown.", "A random 162 steps were searched again on PET-MAD alone, about three times as hard and from another seed. In rev-vdW-DF2 its top was over 0.1 eV lower (about 14% of a typical barrier) in 24, and that much higher in 11. Only 10 of the lower ones were converged saddles that lead to the products, and those were at most 0.5 eV lower.", "As a test of the program alone, VASP made r²SCAN+rVV10 single points on the same structures for 1099 steps of smaller fragments without spin. Its barriers differed from our DFT code's by a mean 0.004 eV (0.6% of their mean size), and by at most 0.03."], "outcome": "The top is a saddle that was converged on DFT's forces, with a negative curvature along its mode. DFT relaxations from its two sides gave the structures before and after it. Those could stop at 0.05 eV/Å, so either may be a shelf and no true minimum. It's the highest point of a path of several stages, not all of which DFT followed.", "top_above_the_reactants_eV": {"rev-vdW-DF2": 1.47, "r²SCAN+rVV10": 1.54, "optB88-vdW": 1.5, "RPBE": 1.59, "range": "0.12 eV, 8% of their mean size (0.07 eV without RPBE)"}, "reaction_energy_eV": {"rev-vdW-DF2": 0.17, "r²SCAN+rVV10": 0.25, "optB88-vdW": 0.11, "RPBE": -0.16, "range": "0.41 eV, 238% of their mean size (0.14 eV without RPBE)", "signs": "differ, but only by RPBE's"}, "rates": {"about": "By transition-state theory, at kT/h over the highest in free energy of the top and the two sides, with no tunnelling, diffusion or count of equivalent paths. Where two fragments meet, a constant is per site, and is to be multiplied by both coverages. The adsorbate's atoms vibrate harmonically on a rigid slab, with imaginary modes and those under 50 cm⁻¹ raised to that, which understates the entropy of what is loosely bound.", "°C": [200, 300, 400], "forward": {"rev-vdW-DF2_zero_point_change_to_the_top_eV": 0.02, "rev-vdW-DF2_prefactor_over_the_top_at_300_°C_per_s": "1.7e+12", "log10_rate_constant_per_s": {"rev-vdW-DF2": [-3.7, -0.9, 1.0], "r²SCAN+rVV10": [-4.4, -1.5, 0.5], "optB88-vdW": [-4.0, -1.2, 0.8], "RPBE": [-5.0, -2.0, 0.1], "range": [1.3, 1.1, 0.9], "range_without_RPBE": [0.7, 0.6, 0.5]}}, "backward": {"rev-vdW-DF2_zero_point_change_to_the_top_eV": -0.11, "rev-vdW-DF2_prefactor_over_the_top_at_300_°C_per_s": "5.1e+11", "log10_rate_constant_per_s": {"rev-vdW-DF2": [-1.0, 1.2, 2.8], "r²SCAN+rVV10": [-1.0, 1.3, 2.8], "optB88-vdW": [-2.0, 0.4, 2.1], "RPBE": [-5.9, -2.8, -0.6], "range": [4.9, 4.1, 3.4], "range_without_RPBE": [1.0, 0.9, 0.7]}}}, "in_rev-vdW-DF2": {"apart": {"Ir(EtCp)(CO)2*": "Ir to 3 Ir; C to 1 Ir (×5)", "H*": "H to 1 Ir", "Ir(CO)2*": "Ir to 3 Ir", "EtCpH*": "C to 1 Ir (×4)"}, "along_the_path": {"before": {"eV_against_the_top_on_the_structures_mesh": -0.27, "parting_Ir1–C14_Å": 2.15, "forming_C16–H22_Å": 1.14, "bonded": "Ir to 3 Ir; C to 1 Ir (×5); H to 1 Ir"}, "top": {"eV_against_the_top_on_the_structures_mesh": 0.0, "parting_Ir1–C14_Å": 2.31, "forming_C16–H22_Å": 1.13, "bonded": "Ir to 3 Ir; C to 1 Ir (×6)"}, "after": {"eV_against_the_top_on_the_structures_mesh": -0.28, "parting_Ir1–C14_Å": 3.06, "forming_C16–H22_Å": 1.12, "bonded": "Ir to 3 Ir; C to 1 Ir (×6)"}}, "at_the_top": {"bonds_to_the_slab_Å": {"Ir1–Ir(s)": [2.48, 2.67, 2.79], "C9–Ir(s)": [2.23], "C10–Ir(s)": [2.2], "C12–Ir(s)": [2.16], "C14–Ir(s)": [2.42], "C18–Ir(s)": [1.98], "C20–Ir(s)": [2.02]}, "own_bonds_Å": {"C2–C6": 1.52, "C6–C9": 1.52, "C9–C10": 1.44, "C10–C12": 1.49, "Ir1–C14": 2.31, "C12–C14": 1.47, "C9–C16": 1.54, "C14–C16": 1.53, "Ir1–C18": 2.01, "C18–O19": 1.19, "Ir1–C20": 2.05, "C20–O21": 1.18}, "bader_charge_e": -0.32, "bader_charges_e": {"Ir1": 0.28, "C2": 0.02, "C6": 0.06, "C9": -0.06, "C10": -0.09, "C12": -0.08, "C14": -0.19, "C16": 0.02, "C18": 0.81, "O19": -1.08, "C20": 0.8, "O21": -1.07}, "work_function_eV": {"clean": 5.75, "with_it": 5.01}, "d_band_centre_of_the_bonded_atoms_when_clean_eV": -2.13, "largest_move_of_a_slab_atom_Å": 0.32, "wavenumbers_cm-1": "130i 55 71 75 84 100 109 145 151 166 187 206 214 229 247 279 369 374 396 406 410 433 442 456 498 543 589 697 729 785 807 853 870 903 930 960 975 1003 1021 1031 1072 1095 1144 1203 1221 1248 1273 1318 1346 1365 1388 1396 1412 1425 1768 1795 2573 2589 2768 2868 2897 2912 2972 3021 3050 3071", "structure_Å": "Ir1 0.00 0.00 2.05; C2 4.72 -5.31 3.29; H3 5.39 -4.53 3.69; H4 4.79 -6.20 3.93; H5 5.12 -5.60 2.30; C6 3.28 -4.84 3.20; H7 2.90 -4.67 4.22; H8 2.64 -5.64 2.78; C9 2.99 -3.55 2.44; C10 3.92 -2.46 2.27; H11 4.95 -2.49 2.62; C12 3.17 -1.18 2.23; H13 3.66 -0.26 2.57; C14 1.75 -1.43 2.54; H15 1.39 -0.83 3.43; C16 1.61 -2.94 2.70; H17 1.30 -3.19 3.74; C18 1.24 1.59 2.06; O19 1.70 2.14 3.00; C20 -1.69 1.13 2.31; O21 -2.28 1.51 3.26; H22 0.78 -3.39 2.08; Ir(s) -0.42 -1.20 -0.08; Ir(s) -1.75 1.26 0.29; Ir(s) 1.12 1.42 0.09; Ir(s) 3.67 -3.45 0.32; Ir(s) 2.36 -1.04 0.23"}}, "notes": ["Whatever has over nine atoms other than H is in a wider cell than the rest. Each energy is taken against its own cell's clean slab."], "doubts": ["Some of these results are doubtful; see the notes after them."], "notes_on_the_results": {"doubts": ["Ir(EtCp)(CO)2* has a ring that lies on the slab, and holds its Ir by only one carbon, so it's well on the way to splitting."]}, "run_times": ["a search for a fragment's poses with the learned potential PET-MAD (171 atoms): 3,372 s on 16 vCPUs (AMD EPYC).", "a search for a step's saddles with the learned potential PET-MAD (172 atoms): 12,229 s on 16 vCPUs (AMD EPYC).", "rev-vdW-DF2 search for a saddle and its ends in our DFT code, with the learned potential PET-MAD choosing the steps (172 atoms): 3,084 s on 16 vCPUs (AMD EPYC).", "rev-vdW-DF2 relaxation of a slab in our DFT code (150 atoms): 177 s on 16 vCPUs (AMD EPYC).", "a run of our DFT code that needed more memory, 2 runs (150 to 172 atoms): 257 to 428 s each on 16 vCPUs (AMD EPYC).", "rev-vdW-DF2 single point on a slab in our DFT code, with a search for lower electronic states, 2 runs (150 to 172 atoms): 979 to 1,054 s each on 32 vCPUs (AMD EPYC, Intel Xeon).", "r²SCAN+rVV10 single point on a slab in our DFT code, with a search for lower electronic states, 2 runs (150 to 172 atoms): 796 to 1,388 s each on 16 vCPUs (AMD EPYC).", "optB88-vdW single point on a slab in our DFT code, with a search for lower electronic states, 2 runs (150 to 172 atoms): 234 to 387 s each on 16 vCPUs (AMD EPYC).", "RPBE single point on a slab in our DFT code, with a search for lower electronic states, 2 runs (150 to 172 atoms): 158 to 272 s each on 16 vCPUs (AMD EPYC).", "rev-vdW-DF2 single point on a slab in our DFT code, with a search for lower electronic states (150 atoms): 92 s on 16 vCPUs (AMD EPYC).", "searches for saddles and their ends with a learned potential, and not DFT (172 atoms): 28 s on one shared H100.", "rev-vdW-DF2 force constants of an adsorbate by finite differences in our DFT code, 4 runs (172 atoms): 2,443 to 3,298 s each on 16 vCPUs (AMD EPYC)."]}